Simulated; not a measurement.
{"formula": "Bi3Al5O12", "space_group": "Ia-3d", "property": "point defect", "of": {"defect": "N on O's site"}, "method": {"name": "r²SCAN supercell at one k-point, searched from several starting structures in PBEsol, relaxed in VASP, given its energies by single points in our DFT code, corrected for its size, and set against HSE06's band edges", "program": "VASP 6.6.1 for the supercells' structures, with our DFT code for their energies, our DFT code for the band edges and the permittivity, and pydefect 0.10.1 for the correction", "known_error": "Twenty-four acceptors' levels were 0.26 eV from measured ones on average, and mostly too deep, and localised holes were up to 0.8 eV too deep; formation energies were 0.5 eV off for Schottky and Frenkel pairs, nearly all in halides, and a like calculation of neutral oxygen vacancies was 0.8 eV off. All those tests but the oxygen vacancies' had VASP's energies for the supercells, and not our DFT code's. The cells weren't relaxed again in our DFT code, which would usually change the energies only slightly. A capture's relaxation and emission peak are more sensitive to that."}, "notes": ["Charges from +1 to −1 were calculated, in a supercell of 80 atoms whose images lie 10.6 Å apart. There, at one mean-value k-point, away from Γ, VASP relaxed nine defect structures with PBEsol, and then, with r²SCAN, the best at each charge that the defect held. A relaxation stops, often at its first step in the second functional, once it is predicted to gain under 4 meV more in the first or 8 meV in the second, and that gain is counted. One that runs out of steps may have up to 50 meV left. The size correction (after Kumagai and Oba) uses a static permittivity of 35.", "Only the nearest neighbours are listed, so longer bonds may be left out. In such a compound of Bi, HSE06's gap may be too wide as well as too narrow, and the levels' depths err with it. The edges' error also passes into the formation energies of charged states, and of those with a shallow or localised carrier.", "The remaining notes are on the crystal's structure and ground state.", "With spin–orbit coupling a gap in r²SCAN is usually too narrow, so it needn't be nearer the real one than the gap without."], "caution": "Some of these results are doubtful; see the notes after them.", "values": {"host_band_gap_eV": 4.36, "stable_charges": [0, -1], "further_charges_may_be_stable": true, "transition_levels": [{"charges": "0/-1", "above_valence_band_eV": 1.09, "below_conduction_band_eV": 3.28, "kind": "hole localised at the defect"}], "formation_energy_with_fermi_level_at_valence_band_top_eV": {"0": 3.83, "-1": 4.92}, "formation_energy_with_fermi_level_in_mid_gap_eV": 2.74, "growth_for_these_energies": {"favours_the_defect": "most", "chemical_potentials_from_elements_at_0_K_eV": {"N": -1.03, "O": -2.14}, "in_equilibrium_with": ["the phases into which the crystal would decompose, in its place", "elemental Bi", "N₂ gas at 1000 K and 1 bar", "solid Bi₂O₃ from the Materials Project"]}, "unpaired_electrons": {"0": 1, "-1": 0}, "capture_of_a_carrier": {"charge_before": 0, "captures": "electron", "zero_phonon_line_eV": 3.27, "relaxation_energy_eV": 0.87, "mean_phonon_energy_meV": 59, "huang_rhys_factor": 14.9, "classical_barrier_to_nonradiative_capture_eV": 1.65, "emission_peak_if_radiative_eV": 2.4, "emission_width_at_300_K_eV": 0.59}}, "structure": {"cell": {"a": 12.269}, "sites": [["Bi", "24c", 0.125, 0, 0.25], ["Al", "16a", 0, 0, 0], ["Al", "24d", 0.375, 0, 0.25], ["O", "96h", 0.0343, 0.0464, 0.6468]], "relaxed_in": "r²SCAN", "starting_structure": "a calculated one from the Alexandria database"}, "ground_state": {"method": "r²SCAN", "program": "our DFT code", "energy_above_hull_meV_per_atom": 59, "magnetic_order": "none"}, "notes_on_the_results": {"notes": ["Aligned by the mean electrostatic potential, HSE06's valence-band top lies 0.57 eV below r²SCAN's, and its conduction-band bottom 0.14 eV above r²SCAN's, whose gap is 3.65 eV with the supercell's settings. These values leave out spin–orbit coupling, which narrows the ground state's gap by 0.53 eV. Unless it is said below, a deep level stays put while those edges move, so its depth changes by that edge's shift.", "The formation energies and levels are from single points in our DFT code with r²SCAN, at the same k-point, on the structures that VASP relaxed: the perfect cell's and the defect's at charges of +1, 0 and −1, and also as the trapped hole distorts it. The elements' energies are our DFT code's too, as the chemical potentials are. The structures, the spins, the orbitals that decide which states count and the relaxation that follows a capture are VASP's. So are r²SCAN's own gap and band edges above, and the energy by which the perfect crystal traps a carrier, which therefore compares only roughly with the energies here.", "At the level (0/−1) the hole is localised on and around one N (one with 2 Al and 2 Bi neighbours). Its energy is taken from the orbital that it empties, in the distorted cell with that orbital filled, since r²SCAN would spread it out, and moves with the valence-band top from r²SCAN to HSE06. It isn't clear whether one of its orbitals shifts with a band edge from r²SCAN to HSE06, which leaves its donor level unsettled.", "At a charge of −1, it has 2 Al at 1.83 to 1.95 Å and 2 Bi at 2.27 Å, where O had 2 Al at 1.78 to 1.93 Å and 1 Bi at 2.40 Å. At a charge of 0 the defect has the localised hole. 36% of its orbital is on one N, with 24% on one Bi and 12% on one O, up to 4.6 Å away. The N's 2 bonds to Al, of 1.83 to 1.95 Å, lengthen by 0.04 Å, and its 2 bonds to Bi, of 2.27 Å, lengthen by between 0.04 and 0.09 Å.", "These energies put the crystal 59 meV per atom above its competing phases of other formulas, so it is taken as level with them, which narrows the chemical potentials' range or fixes them.", "At a charge of 0 the defect can capture an electron from the conduction-band bottom, which frees 3.27 eV. The atoms then move, by 2.7 amu^½ Å in mass-weighted distance, and give 0.87 eV to phonons, so the emission peaks at 2.40 eV. Of that relaxation, 0.37 eV is the correction for the cell's size, mostly for the ions' polarisation beyond it. The motion and its forces are only those within the cell. By the forces that set off that motion, the phonons' mean energy is 59 meV, and so the Huang–Rhys factor is 15. That makes the band 0.53 eV wide at half its height in the cold, and 0.59 eV at 300 K. The two states' parabolas cross 1.6 eV up, which is the classical barrier to capture without light. Any error in HSE06's gap passes into these energies. Stiff modes rule the phonons' mean energy, so the Huang–Rhys factor is a lower bound. The electron is taken from its band's edge, though by this method it first traps itself in this crystal, by 0.66 eV, which would lower the zero-phonon line by as much. In our tests in GaN, this method's emission peaks were 0.15 to 0.9 eV too low.", "These further numbers aren't settled. A state at a charge of +1 isn't counted, since this method can't put a further, loosely held hole on the same footing as the trapped first one. If it is counted, then by r²SCAN's own states, at +1, 0 and −1, without the trapped one, (+1/0) lies 0.06 eV above the valence-band top. A carrier in a wide orbital is counted from its band edge there, and moves with it from r²SCAN to HSE06. The energy of so spread a hole depends on the cell. At its one k-point, the perfect crystal's highest filled level lies 0.12 eV below the valence-band top.", "Whether the perfect crystal traps a hole as deeply isn't known.", "N₂ and O₂ are taken as no richer than at 1000 K and 1 bar, and all else is at 0 K. No growth is in equilibrium with so unstable a crystal. Its own atoms' chemical potentials are on average 0.06 eV higher than those that are used, and one element's may be many times that, which would shift the formation energies, but not the levels.", "The remaining notes are on the crystal's structure and ground state.", "The ground state's band edges weren't searched for again with spin–orbit coupling, so its gap with that may be too wide.", "Without spin–orbit coupling, a wide gap in r²SCAN of an oxide of Bi is typically within about 10% of the measured edge of absorption."]}, "run_times": {"this_property": ["Our DFT code, r²SCAN single point (80 atoms, 3×3×3 k-mesh): 10 s on 16 vCPUs (AMD EPYC).", "Our DFT code, HSE06 single point (80 atoms, 2×2×2 k-mesh): 2.2 min on 32 vCPUs (AMD EPYC).", "Our DFT code, r²SCAN single point with band energies (80 atoms, 3×3×3 k-mesh, bands at 4 k-points): 12 s on 16 vCPUs (AMD EPYC).", "Our DFT code, r²SCAN DFPT Γ-point phonons, permittivity and Born charges with their ground state (80 atoms, 3×3×3 k-mesh, further k-points of its own for the field's response): 4.6 min on 16 vCPUs (AMD EPYC).", "pydefect, finite-size charge corrections, 17 runs: 2 to 4 s each on 4 vCPUs, summing to 46 s.", "Our DFT code, r²SCAN single point, 5 runs (80 atoms, 1 k-point): from 40 s to 59 s (both of those: charged cell) on 4 vCPUs (Intel Xeon), summing to 4.2 min.", "Our DFT code, r²SCAN single point with band energies (80 atoms, 3×3×3 k-mesh, bands at 11 k-points): 2.2 min on 4 vCPUs (Intel Xeon).", "Its runs, timed or not, include those on the perfect crystal, and any on an element, but not those behind its hull of competing phases."]}}